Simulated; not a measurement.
{"reaction": "Si(NEt2)(OMe)3 → Si(NEt2)(OMe)2 + OMe", "what": "Loss of OMe from (diethylamino)trimethoxysilane as a radical, in the gas", "ligands": {"NEt2": "diethylamido", "OMe": "methoxo"}, "about": "Each species is calculated as one uncharged molecule in vacuum, in its lowest form found, whatever its form in a real solid, liquid or vapour. Molecules are chosen to fill series, and some have never been made.", "series": ["Loss of OMe from M(NEt2)(OMe)3 as a radical, in the gas", "Loss of X from Si(NEt2)X3 as a radical, in the gas", "Loss of OMe from Si(OMe)3Z as a radical, in the gas"], "method": {"program": "The DFT code, in Gaussian basis sets, with all electrons and scalar relativity (X2C).", "structures": "Shapes, conformers and spins were searched with the learned potential OrbMol-v2. The lowest few of each spin were then relaxed in PBE0-D3(BJ), which also gave the harmonic vibrations. That used x2c-TZVPPall on C and H, and the energies' basis on other atoms.", "energies": "Single points on those structures, each with a search for lower electronic states, in x2c-TZVPPall (quadruple zeta from K on) with added diffuse functions, and with no counterpoise correction. Open shells are unrestricted, and so is a singlet where that lowers it. Each species has the spin that is lowest in ωB97M-V, which is the main method. ωB97M(2) is a double hybrid.", "CCSD(T)": "On restricted Hartree–Fock orbitals, in x2c-TZVPPall, plus MP2's change on going to x2c-QZVPPall with added diffuse functions. Hf to Hg instead have cc-pwCVTZ-PP and cc-pwCVQZ-PP, with core potentials. The valence is correlated, with any shells just under it, and the rest is frozen. It isn't extrapolated to a complete basis.", "thermal_terms": "An ideal gas at 1 bar, of rigid rotors with PBE0-D3(BJ)'s unscaled harmonic vibrations. The entropy of modes under about 100 cm⁻¹ is damped by Grimme's formula. Only one conformer counts, so entropies and free energies of floppy molecules are rough. All the methods share these terms, and the spin–orbit shift.", "charges_and_bond_orders": "Intrinsic charges and spin populations come from the DFT code's own form of intrinsic atomic orbitals, and bond orders are Wiberg–Mayer indices in similar orbitals.", "spin_orbit_coupling": "Only degenerate radicals' first-order lowering is counted, from their PBE0 orbitals, or for a free atom from the DFT code's built-in PBE atom."}, "check_against_measurements": "This reaction counts as unchecked, as the check had too few cases like it. On 36 measured main-group bond enthalpies (nearly all to H, halogens or alkyls, and none of them to Ga or In), ωB97M-V is off by a mean of 10 kJ/mol (3.1%), and passes the marks that were set beforehand.", "check_of_the_search": "Of 139 random reactions that were searched again, with 2.5 times the effort and other random starts, 0 of 263 species and 2 of 32 saddles came out over 4 kJ/mol lower. The largest fall in a barrier was 41 kJ/mol (13%). The reaction enthalpies moved by a mean of 0.1 kJ/mol (0.04%). That leaves out 1 whose repeat hadn't ended.", "products_less_reactants": {"enthalpy_at_298_K_kJ_per_mol": {"ωB97M-V": 514.3, "PBE0-D3(BJ)": 480.8, "r²SCAN-D4": 473.5, "ωB97M(2)": 513.1, "CCSD(T)": 518.0}, "agreement": "The 5 values agree on its sign. They span 45 kJ/mol, or 9% of ωB97M-V's.", "its_parts_kJ_per_mol": {"ωB97M-V electronic energy": 532.4, "spin–orbit shift": -0.8, "PBE0-D3(BJ) zero-point energy": -20.7, "heating to 298 K": 3.3}, "PBE0-D3(BJ)_entropy_at_298_K_J_per_mol_K": 185, "ωB97M-V_Gibbs_energy_at_1_bar_kJ_per_mol": {"298 K": 459, "500 K": 421, "700 K": 383}, "D3(BJ)_dispersion's_part_of_PBE0's_value_kJ_per_mol": 13.0}, "the_broken_bond_in_PBE0-D3(BJ)": {"ligand": "OMe", "distances_Å": {"Si–O": 1.636}, "bond_order": 0.74, "relaxed_force_constant_N_per_m": 468, "ligand's_intrinsic_charge_e": -0.47, "ligand's_Bader_charge_e": -0.83, "electronic_energy_to_part_the_unrelaxed_fragments_kJ_per_mol": 508, "their_relaxation_afterwards_kJ_per_mol": {"the rest": -4, "the ligand": -5}}, "ceilings_on_the_rate": {"method": "A rough ceiling, as no path was searched: the equilibrium constant, times the rate at which the two products would rejoin if every collision of hard spheres 5 Å across did so, and at most kT/h. A barrier to rejoining, a change of spin or the need to line up makes the real rate lower, perhaps by powers of ten. It's the forward rate alone, in the high-pressure limit, so a small molecule at a reactor's pressure can be far slower, and a surface far faster. The rates aren't checked against measurements, and an error of 10 kJ/mol changes one 8-fold at 300 °C. The methods share their entropies, whose error can be tenfold too, and isn't in the spread.", "200 °C": {"log10_of_the_rate_per_s": {"ωB97M-V": -37.2, "PBE0-D3(BJ)": -33.5, "r²SCAN-D4": -32.7, "ωB97M(2)": -37.0, "CCSD(T)": -37.6}, "spread_across_methods_in_powers_of_ten": 4.9, "in_ωB97M-V": {"set_by": "the products' parting", "ΔH_kJ_per_mol": 514, "log10_of_the_prefactor_of_exp(−ΔH/RT)_per_s": 19.6}}, "300 °C": {"log10_of_the_rate_per_s": {"ωB97M-V": -27.3, "PBE0-D3(BJ)": -24.2, "r²SCAN-D4": -23.6, "ωB97M(2)": -27.2, "CCSD(T)": -27.6}, "spread_across_methods_in_powers_of_ten": 4.1, "in_ωB97M-V": {"set_by": "the products' parting", "ΔH_kJ_per_mol": 513, "log10_of_the_prefactor_of_exp(−ΔH/RT)_per_s": 19.5}}, "400 °C": {"log10_of_the_rate_per_s": {"ωB97M-V": -20.3, "PBE0-D3(BJ)": -17.7, "r²SCAN-D4": -17.2, "ωB97M(2)": -20.2, "CCSD(T)": -20.6}, "spread_across_methods_in_powers_of_ten": 3.5, "in_ωB97M-V": {"set_by": "the products' parting", "ΔH_kJ_per_mol": 513, "log10_of_the_prefactor_of_exp(−ΔH/RT)_per_s": 19.4}}}, "species": [{"species": "Si(NEt2)(OMe)3", "name": "(diethylamino)trimethoxysilane", "formula": "C7H19NO3Si", "spin": "singlet", "starts_relaxed": {"by the learned potential": 48, "by DFT, until clearly higher": 2}, "in_PBE0-D3(BJ)": {"bonds_to_the_centre": [{"ligand": "NEt2", "count": 1, "distances_Å": {"Si–N": 1.698}, "bond_order": 0.85, "relaxed_force_constant_N_per_m": 460, "ligand's_intrinsic_charge_e": -0.35}, {"ligand": "OMe", "count": 3, "distances_Å": {"Si–O": 1.636}, "bond_order": 0.74, "relaxed_force_constant_N_per_m": 468, "ligand's_intrinsic_charge_e": -0.47}], "angles_degrees": {"N–Si–O": [107, 110, 116], "O–Si–O": [105, 106, 113]}, "centre's_charge_e": {"intrinsic": 1.73, "Bader": 3.24}, "dipole_moment_D": 0.92, "highest_filled_level_eV": -6.37, "orbital_gap_eV": 6.18, "zero_point_energy_kJ_per_mol": 706.5, "entropy_at_298_K_J_per_mol_K": 560, "strongest_harmonic_infrared_bands_[cm⁻¹,km/mol]": [[832, 120], [1066, 122], [1148, 571], [1220, 364], [3018, 129]], "atoms_Å": "Si 0.000 0.000 0.000; C -0.127 -2.725 2.308; C 0.990 -1.866 1.735; N 0.779 -1.467 0.353; C 1.009 -2.492 -0.647; C 2.480 -2.811 -0.866; H -1.071 -2.178 2.302; H -0.263 -3.645 1.735; H 0.097 -3.010 3.339; H 1.945 -2.397 1.816; H 1.100 -0.961 2.335; H 0.476 -3.413 -0.378; H 0.569 -2.159 -1.590; H 2.951 -3.190 0.042; H 2.595 -3.575 -1.638; H 3.025 -1.919 -1.178; C -2.529 -0.802 -0.323; O -1.605 0.049 0.311; H -2.578 -0.603 -1.398; H -3.514 -0.625 0.111; H -2.270 -1.856 -0.174; C 1.372 0.584 -2.236; O 0.143 0.336 -1.594; H 1.208 1.314 -3.031; H 1.766 -0.332 -2.685; H 2.122 0.982 -1.546; C 0.074 2.386 1.224; O 0.666 1.133 0.962; H 0.023 2.998 0.319; H 0.691 2.904 1.959; H -0.936 2.271 1.623"}}, {"species": "Si(NEt2)(OMe)2", "name": "(diethylamido)dimethoxosilicon", "formula": "C6H16NO2Si", "spin": "doublet", "⟨S²⟩_in_ωB97M-V": 0.752, "starts_relaxed": {"by the learned potential": 40, "by DFT, until clearly higher": 3}, "in_PBE0-D3(BJ)": {"bonds_to_the_centre": [{"ligand": "NEt2", "count": 1, "distances_Å": {"Si–N": 1.714}, "bond_order": 0.94, "relaxed_force_constant_N_per_m": 414, "ligand's_intrinsic_charge_e": -0.3}, {"ligand": "OMe", "count": 2, "distances_Å": {"Si–O": 1.652}, "bond_order": 0.8, "relaxed_force_constant_N_per_m": 419, "ligand's_intrinsic_charge_e": -0.46}], "angles_degrees": {"N–Si–O": [104, 110], "O–Si–O": [112]}, "centre's_charge_e": {"intrinsic": 1.22, "Bader": 2.39}, "centre's_intrinsic_spin_population": 0.72, "dipole_moment_D": 1.21, "highest_filled_level_eV": -5.22, "orbital_gap_eV": 3.65, "zero_point_energy_kJ_per_mol": 590.4, "entropy_at_298_K_J_per_mol_K": 511, "strongest_harmonic_infrared_bands_[cm⁻¹,km/mol]": [[1059, 107], [1106, 196], [1141, 230], [3022, 172], [3122, 122]], "atoms_Å": "Si 0.000 0.000 0.000; C 3.616 0.577 0.819; C 2.756 0.105 -0.342; N 1.588 -0.637 0.100; C 1.799 -2.046 0.378; C 1.948 -2.915 -0.862; H 3.045 1.255 1.456; H 3.956 -0.261 1.431; H 4.501 1.105 0.456; H 2.427 0.972 -0.918; H 3.353 -0.510 -1.025; H 2.686 -2.152 1.014; H 0.955 -2.410 0.970; H 1.042 -2.871 -1.468; H 2.785 -2.590 -1.483; H 2.127 -3.956 -0.583; C -0.820 2.572 -0.041; O 0.216 1.632 0.131; H -1.631 2.413 0.677; H -1.239 2.528 -1.051; H -0.403 3.567 0.120; C -0.610 -0.434 2.585; O -0.928 -0.609 1.217; H -0.612 0.624 2.861; H -1.364 -0.954 3.177; H 0.375 -0.849 2.821"}}, {"species": "OMe", "name": "methoxyl radical", "formula": "CH3O", "smiles": "C[O]", "spin": "doublet", "⟨S²⟩_in_ωB97M-V": 0.754}], "run_times": ["search over shapes, conformers and spins, with the learned potential OrbMol-v2, 3 runs (5 to 31 atoms): 16 to 216 s each on 4 vCPUs (AMD EPYC).", "PBE0-D3(BJ) relaxations and vibrations, in the DFT code (31 atoms): 197 s on 16 vCPUs (AMD EPYC).", "single points in four functionals, with PBE0's charges and bond orders, in the DFT code (31 atoms): 145 s on 16 vCPUs (AMD EPYC).", "PBE0-D3(BJ) relaxations and vibrations, in the DFT code (26 atoms): 433 s on 8 vCPUs (AMD EPYC).", "single points in four functionals, with PBE0's charges and bond orders, in the DFT code (26 atoms): 95 s on 8 vCPUs (AMD EPYC).", "PBE0-D3(BJ) relaxations and vibrations, in the DFT code (5 atoms): 26 s on 4 vCPUs (AMD EPYC).", "single points in four functionals, with PBE0's charges and bond orders, in the DFT code (5 atoms): 17 s on 4 vCPUs (AMD EPYC).", "CCSD(T) in a triple-zeta basis, and MP2 in a quadruple-zeta one, in the DFT code, 2 runs (26 to 31 atoms): 53 to 54 s each on one H200.", "CCSD(T) in a triple-zeta basis, and MP2 in a quadruple-zeta one, in the DFT code (5 atoms): 16 s on 4 vCPUs (AMD EPYC).", "PBE0-D3(BJ) single points of the two unrelaxed fragments, in the DFT code (26 atoms): 13 s on 8 vCPUs (AMD EPYC)."]}